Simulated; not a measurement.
{"formula": "Na2PdSe2", "space_group": "Cmc2_1", "property": "phonon spectrum", "method": {"name": "harmonic phonons by finite displacements in r²SCAN", "program": "The DFT code for the forces and phonopy 4.13 for the interpolation, with our own scripts for the force constants and sums", "known_error": "In our tests of r²SCAN on insulators without moments, the highest optical frequency at Γ, without any longitudinal shift, was typically 1.3% from the measured one (91 crystals) and the entropy at 298 K 1.2% (62), with nine in ten within about 6 and 4%, but one soft polar mode was 30% too low."}, "notes": ["The force constants are from frozen waves at 6 distinct wavevectors, on a superlattice that is at least 7 Å across.", "The LO–TO splitting is from Born charges and ε∞ found by perturbation theory with r²SCAN.", "The optical frequencies at Γ are without the shift of the longitudinal modes.", "On a superlattice under 10 Å across the displacements may be off by 5% or more, since it has few of the long waves on which they rest.", "The sums over the modes are given whether or not the crystal survives to each temperature, and leave out anharmonicity and thermal expansion.", "An instability between the calculated wavevectors could be missed, as could a weak one to a uniform strain.", "The Debye temperature is that of a Debye spectrum with the same mean frequency, and can lie far from the usual one, which rests on the sound waves.", "The dispersion's lines are in the reciprocal axes of the conventional cell, and run from Γ up to the wave that doubles the primitive cell. A point with * is interpolated, which is least sure for the lowest branches, and can make a real mode imaginary. At ζ = 0 the longitudinal modes have their shift for that direction. On a superlattice under 10 Å across, a low mode with * can be off by half or more, as one was in our test of HfVGe.", "Wavevectors q are in the reciprocal axes of the conventional cell. After ≡ comes the shortest equivalent one."], "structure": {"cell": {"a": 3.711, "b": 10.707, "c": 11.319}, "sites": [["Na", "4a", 0, 0.0634, 0], ["Na", "4a", 0, 0.3242, 0.2205], ["Pd", "4a", 0, 0.3648, 0.8788], ["Se", "4a", 0, 0.0468, 0.2592], ["Se", "4a", 0, 0.2225, 0.4998]], "relaxed_in": "r²SCAN", "starting_structure": "a calculated one from the Materials Project"}, "values": {"has_imaginary_modes": false, "highest_frequency_cm-1": 249, "optical_frequencies_at_gamma_cm-1": [26, 43, 62, 63, 79, 94, 99, 103, 110, 111, 111, 126, 139, 147, 152, 163, 164, 169, 169, 181, 190, 205, 212, 230, 231, 234, 237], "highest_longitudinal_frequency_at_gamma_cm-1": 249, "frequencies_at_zone_boundary_cm-1": {"q = (0, 0, 1/2)": [18, 18, 27, 27, 44, 44, 71, 71, 96, 96, 111, 111, 118, 118, 135, 135, 154, 154, 163, 163, 169, 169, 187, 187, 210, 210, 231, 231, 238, 238], "q = (1, 0, 0) ≡ (0, 1, 0)": [34, 37, 42, 49, 65, 74, 81, 81, 92, 92, 99, 102, 107, 109, 134, 137, 148, 152, 166, 168, 170, 172, 192, 201, 205, 219, 230, 233, 234, 237], "q = (1, 0, 1/2) ≡ (0, 1, 1/2)": [40, 40, 42, 42, 70, 70, 79, 79, 92, 92, 106, 106, 108, 108, 130, 130, 154, 154, 168, 168, 170, 170, 194, 194, 213, 213, 232, 232, 236, 236], "q = (1/2, 1/2, 0)": [69, 72, 82, 85, 93, 95, 97, 100, 103, 104, 122, 126, 136, 137, 143, 145, 153, 154, 157, 162, 168, 170, 178, 185, 195, 197, 228, 231, 232, 234], "q = (1/2, 1/2, 1/2)": [70, 70, 86, 86, 93, 93, 96, 96, 104, 104, 123, 123, 134, 134, 144, 144, 155, 155, 159, 159, 169, 169, 182, 182, 196, 196, 229, 229, 233, 233]}, "dispersion_cm-1": {"(ζ, 0, 0)": {"ζ = 0": [0, 0, 0, 26, 43, 62, 63, 79, 94, 103, 104, 110, 111, 123, 126, 139, 147, 152, 163, 164, 169, 169, 181, 190, 205, 212, 231, 234, 237, 249], "ζ = 1/2*": [68, 71, 81, 88, 95, 95, 96, 98, 102, 107, 122, 124, 133, 137, 142, 147, 147, 155, 162, 164, 167, 170, 177, 187, 195, 195, 229, 231, 232, 233], "ζ = 1": [34, 37, 42, 49, 65, 74, 81, 81, 92, 92, 99, 102, 107, 109, 134, 137, 148, 152, 166, 168, 170, 172, 192, 201, 205, 219, 230, 233, 234, 237]}, "(0, ζ, 0)": {"ζ = 0": [0, 0, 0, 26, 43, 62, 63, 79, 94, 99, 103, 111, 111, 111, 126, 140, 147, 152, 164, 169, 169, 177, 181, 200, 212, 222, 230, 231, 234, 240], "ζ = 1/2*": [23, 30, 36, 45, 48, 55, 75, 84, 93, 96, 102, 108, 109, 110, 129, 136, 148, 154, 164, 167, 170, 174, 188, 200, 210, 221, 230, 232, 235, 238], "ζ = 1": [34, 37, 42, 49, 65, 74, 81, 81, 92, 92, 99, 102, 107, 109, 134, 137, 148, 152, 166, 168, 170, 172, 192, 201, 205, 219, 230, 233, 234, 237]}, "(0, 0, ζ)": {"ζ = 0": [0, 0, 0, 26, 43, 62, 65, 79, 94, 99, 110, 111, 111, 125, 133, 139, 151, 152, 163, 166, 169, 169, 184, 190, 205, 213, 230, 231, 237, 239], "ζ = 1/4*": [10, 14, 23, 24, 39, 57, 67, 76, 95, 98, 111, 111, 113, 123, 133, 137, 152, 154, 162, 165, 169, 169, 185, 189, 206, 212, 230, 231, 237, 239], "ζ = 1/2": [18, 18, 27, 27, 44, 44, 71, 71, 96, 96, 111, 111, 118, 118, 135, 135, 154, 154, 163, 163, 169, 169, 187, 187, 210, 210, 231, 231, 238, 238]}}, "density_of_states": {"bin_width_cm-1": 20, "percent_of_modes": [0, 2, 5, 9, 10, 12, 11, 13, 12, 9, 2, 11, 2]}, "mean_frequency_cm-1": 140, "mean_frequency_by_element_cm-1": {"Na": 140, "Pd": 146, "Se": 137}, "debye_temperature_of_the_mean_frequency_K": 269, "widest_gap_cm-1": 0, "zero_point_energy_meV_per_atom": 26.0, "vibrational_free_energy_meV_per_atom": {"50 K": 25, "100 K": 20, "200 K": -2, "298 K": -36, "600 K": -184, "1000 K": -439}, "vibrational_entropy_J_per_K_mol_atoms": {"50 K": 4.7, "100 K": 14.1, "200 K": 28.4, "298 K": 37.7, "600 K": 54.8, "1000 K": 67.4}, "isochoric_heat_capacity_J_per_K_mol_atoms": {"50 K": 9.1, "100 K": 17.7, "200 K": 22.7, "298 K": 23.9, "600 K": 24.7, "1000 K": 24.8}, "isochoric_specific_heat_at_298_K_J_per_g_K": 0.385, "mean_on_site_force_constant_N_per_m": {"Na": 28, "Pd": 169, "Se": 105}, "rms_displacement_along_one_axis_at_298_K_Å": {"Na": 0.156, "Pd": 0.102, "Se": 0.113}, "rms_displacement_along_one_axis_at_0_K_Å": {"Na": 0.076, "Pd": 0.039, "Se": 0.045}, "rms_displacement_by_axis_at_298_K_Å": {"Na": {"a": 0.159, "b": 0.142, "c": 0.166}, "Pd": {"a": 0.088, "b": 0.11, "c": 0.106}, "Se": {"a": 0.101, "b": 0.123, "c": 0.112}}}, "ground_state": {"method": "r²SCAN", "program": "dft", "energy_above_hull_meV_per_atom": 0, "magnetic_order": "none"}, "notes_on_the_results": {"notes": ["The zone's boundary is listed only where a wave doubles the cell. The softest mode there has 52% of its kinetic energy on Se, 36% on Pd and 13% on Na, and moves the atoms mostly along a.", "The spectrum has no gap wider than 6 cm⁻¹.", "The remaining notes are on the crystal's structure and ground state.", "An estimate puts this formula's other structure higher. It rests on a stored DFT result in the DFT code's r²SCAN+rVV10, shifted by a fit to the scale of the DFT code's r²SCAN. Only the shift depends on a structure that a learned potential relaxed.", "At its size, the gap in r²SCAN is typically 20 to 40% too narrow, by our tests, and can be under half the real one."]}, "run_times": {"this_property": ["r²SCAN single point, 21 runs (10 atoms, 96 k-points): 21 to 29 s each on 4 vCPUs (AMD EPYC), summing to 9.1 min.", "r²SCAN single point, 60 runs (20 atoms, 48 k-points): 13 to 25 s each on 16 vCPUs (AMD EPYC), summing to 18 min.", "r²SCAN DFPT permittivity and Born charges with their ground state (10 atoms, 96 k-points, further k-points of its own for the field's response): 36 s on 16 vCPUs (AMD EPYC).", "phonopy, phonon spectrum and thermal properties from given force constants (10 atoms): 3 s on 4 vCPUs (AMD EPYC).", "phonopy, phonon density of states from given force constants (10 atoms): 3 s on 4 vCPUs (AMD EPYC).", "phonopy, phonon dispersion from given force constants (10 atoms): 2 s on 4 vCPUs (AMD EPYC).", "Together these used 5.5 vCPU-hours."]}}